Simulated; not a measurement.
{"formula": "Rb2PmPuO6", "space_group": "Fm-3m", "property": "magnetic ground state among collinear orders", "method": {"name": "r²SCAN", "program": "our DFT code", "known_error": "On compounds of Ce, Yb and the actinides in our tests, it told rightly whether a magnet has a net moment or is an antiferromagnet in 29 of 41, and gave moments to 30 of 43 that have no magnetic order."}, "notes": ["The moments are spins alone, and a site's is that within a sphere whose radius is about 0.4 of its atom's shortest bond.", "The values with spin–orbit coupling rest on a further run, with no atom moved and the spins started along c. All the others leave it out. That run, and the one without it on the same k-points, are VASP's in r²SCAN, since our DFT code can't add it with our PAW files that hold 4f electrons in the core. VASP's hold them there too. A small change in an actinide's spin doesn't show that the coupling matters little.", "Pm is calculated as trivalent, with its 4f electrons held in the core, so their moment and levels are left out. Its PAW file is pslibrary's, regenerated with an added f projector that was set by agreement with VASP.", "A partly filled 5f shell has several states in r²SCAN, and a calculation can end in one that is up to 0.1 eV per atom above the lowest, with another gap and another ranking of the magnetic orders.", "The moments on plutonium are the spins alone, without the orbital moment, which opposes the spin and is usually as large or larger. The real moments on plutonium, and their order, may be quite different, or they may vanish.", "r²SCAN puts the filled 5f levels of plutonium too high and the empty ones too low, so the real gap may be much wider than r²SCAN's, as it was by 1.5 to 2 eV in our tests of three dioxides.", "With spin–orbit coupling a gap in r²SCAN is usually too narrow, so it needn't be nearer the real one than the gap without.", "The ground state's values with spin–orbit coupling are our DFT code's without it, plus the changes that VASP finds in r²SCAN, since our DFT code can't add it with our PAW files that hold 4f electrons in the core."], "caution": "Some of these results are doubtful; see the notes after them.", "structure": {"cell": {"a": 8.706}, "sites": [["Rb", "8c", 0.25, 0.25, 0.25], ["Pm", "4a", 0, 0, 0], ["Pu", "4b", 0.5, 0.5, 0.5], ["O", "24e", 0.2693, 0, 0]], "relaxed_in": "r²SCAN", "starting_structure": "a calculated one from the Alexandria database"}, "values": {"magnetic_order_without_4f_moments": "antiferromagnetic", "kind_of_order_is_decided_in_this_method": true, "net_moment_without_4f_moments_μB_per_formula_unit": 0.0, "site_moments_without_4f_moments_μB": {"Pu": [1.19, -1.19], "O": [0.06, -0.06]}, "with_spin_orbit": {"sizes_of_spin_moments_without_4f_moments_μB": {"Pu": 1.12}}, "without_it_on_the_same_k_points": {"sizes_of_spin_moments_without_4f_moments_μB": {"Pu": 1.17}}, "list_of_orders": [{"order": "the ground state's order (spins opposed in half of the Pu–Pu pairs at 6.16 Å)", "energy_meV_per_magnetic_atom": -3.6}, {"order": "parallel spins", "energy_meV_per_magnetic_atom": 0}, {"order": "spins opposed in 2/3 of the Pu–Pu pairs at 6.16 Å", "energy_meV_per_magnetic_atom": 0.3}, {"order": "no moments", "energy_meV_per_magnetic_atom": 704}]}, "ground_state": {"method": "r²SCAN", "program": "our DFT code", "energy_above_hull_meV_per_atom": 0}, "notes_on_the_results": {"notes": ["By their coarse meshes of k-points, the list's energies can be several meV off.", "Spins are opposed in half of the Pu–Pu pairs at 6.16 Å and in all at 8.71 Å. The spins form alternating (111) layers, 5.0 Å apart. With its spins parallel, the net moment is 1.00 μB per formula unit, which counts the spin outside the spheres too.", "This is the lowest state found from four collinear starts. The list's distances and energies, per Pu, are from rougher runs with fewer k-points, on the structure relaxed from parallel spins. With the full k-points, and relaxed only where that promised a gain, this state lies 3.7 meV per Pu below parallel spins. Relaxing this order promised next to no gain, so its structure is the one to which the parallel start relaxed. In the list, the state at +704 is a metal.", "The ground state's band edges weren't searched for again with spin–orbit coupling, so its gap with that may be too wide."]}}